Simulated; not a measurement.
{"formula": "RuSb2", "space_group": "Pnnm", "property": "relaxed structure and ground state", "method": {"name": "PBEsol", "program": "VASP 6.6.1", "in_general": "The crystal is relaxed with density functional theory in VASP, a plane-wave PAW code, using PBEsol, a GGA functional, with spin. DFT starts from a learned potential's guess (PET-MAD or PET-OMat) where that lies near the starting structure, and from the starting structure too where the guess goes far. A few collinear magnetic orders are tried wherever a moment survives, and the relaxation keeps the starting symmetry unless such an order lowers it. All this is at 0 K, for perfectly ordered crystals, without zero-point energy, spin–orbit coupling, a Hubbard U or long-range dispersion forces. VASP gives the energies, forces and stresses, and our own optimiser moves the atoms and the cell, with the stress corrected for the finite cutoff."}, "values": {"volume_Å3_per_atom": 21.03, "density_g_per_cm3": 9.07, "formation_energy_eV_per_atom": -0.253, "band_gap_eV": 0.0, "magnetic_order": "none"}, "structure": {"cell": {"a": 5.959, "b": 6.666, "c": 3.176}, "sites": [["Ru", "2a", 0, 0, 0], ["Sb", "4g", 0.1822, 0.3574, 0]], "relaxed_in": "PBEsol", "starting_structure": "a measured one from the Crystallography Open Database", "before_relaxation": {"space_group": "Pnnm", "cell": {"a": 5.951, "b": 6.674, "c": 3.179}, "sites": [["Ru", "2a", 0, 0, 0], ["Sb", "4g", 0.1812, 0.359, 0]]}}, "measured": ["Measured at an unlisted temperature: a = 5.951 Å, b = 6.674 Å and c = 3.179 Å (Acta Chemica Scandinavica A 31, 253, 1977; COD 9009915). The relaxed volume is 0.1% smaller. In the measured cell, the relaxed fractional coordinates put every atom within 0.02 Å of its measured place."], "notes_on_the_results": {"notes": ["Relaxed RuSb₂: space group Pnnm, 6 atoms in the primitive cell, 21.03 Å³ per atom, 9.07 g/cm³", "Neighbours: Ru has 6 Sb (2 at 2.62 and 4 at 2.65 Å) and 2 Ru at 3.18 Å. Sb has 3 Ru (1 at 2.62 and 2 at 2.65 Å) and 3 Sb (1 at 2.89 and 2 at 3.18 Å).", "Formation energy: −0.253 eV per atom, from hcp Ru (space group P6_3/mmc) and rhombohedral Sb (space group R-3m).", "Magnetism: no moments. No lower state came from starting with parallel spins.", "Band gap (PBEsol): none, or under 0.05 eV, as the valence and conduction bands touch or nearly do. The density of states at the Fermi level, averaged over about 0.1 eV, is 0.04 per eV per atom."]}, "run_times": {"this_calculation": ["VASP, PBEsol single point, 5 runs (6 atoms): from 21 s (200 k-points, light settings) to 44 s (192 k-points) on 16 vCPUs, summing to 2.9 min.", "The learned potential PET-OMat, finite-difference Hessian to precondition DFT's relaxation (6 atoms): 8 s on 4 vCPUs (AMD EPYC).", "VASP, PBEsol relaxation (6 atoms, 72 k-points, 4 steps): 97 s on 16 vCPUs (Intel Xeon).", "VASP, PBEsol single point with band energies (6 atoms, 200 k-points, bands at 710 k-points): 4.2 min on 16 vCPUs (AMD EPYC).", "Together these used 2.4 vCPU-hours."]}}